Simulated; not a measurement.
{"step": "Al(CH3)3Cl* → Al(CH3)2Cl* + CH3*", "face": "Al₃Ta(110)", "about": "Part of a network of reactions for the thermal atomic layer deposition of Al3Ta on itself. The slab was cut from the crystal at rev-vdW-DF2's lattice (a = 3.846, c = 8.550 Å), and is 8.1 Å thick, with its lowest 57% of atoms held and Al outermost. In rev-vdW-DF2 it had the lowest surface energy of 23 endings of 9 low-index faces that aren't polar, each in its smallest cell, at chemical potentials midway between those of the film's equilibria with its two neighbouring solids. In rev-vdW-DF2's tests of this slab with Cl, CO and an adatom, a finer k-mesh than the energies' moved an energy of adsorption by up to 0.01 eV (0.7%), a wider cell (where the site was the same) by 0.01 eV (0.6%), and more held layers by 0.04 eV (2.3%), where the percentages are of those energies' mean size.", "method": "Plane-wave PAW DFT in our DFT code. rev-vdW-DF2 made the structures and vibrations, from starts that learned potentials proposed, and r²SCAN+rVV10, optB88-vdW and RPBE are single points on those structures. optB88-vdW is close kin to rev-vdW-DF2, so their agreement shows little, and RPBE has no dispersion, so it binds large fragments too weakly. A star marks what is adsorbed. Each fragment is alone in its cell on a clean face, where a film that grows is crowded and rough. Energies are electronic, with no zero-point energy unless they say so. The slab is Al66Ta18, with its lowest 48 atoms held, in a cell of 1.40 nm² by 27.5 Å, with a dipole correction. Its k-mesh is 2×2 shifted for structures and 3×3 for energies, which are extrapolated from a Gaussian smearing of 0.2 eV. Each energy had a search for lower electronic states. rev-vdW-DF2's also tested for a magnet, and the other methods have spin only where it found one. Wavenumbers are with the slab held still, so by the reduced mass the stretch of a bond to one of its atoms is too low, by up to about half where that atom is much the lighter. Reactants and products are each at their lowest found, and apart, from runs that aren't among those timed here. For a metal complex that any cycle doses, a whole silane, H2, O2, O3 and N2O, that is only among the forms in which it lands from the gas. Atoms count as bonded within 1.22 times the sum of their covalent radii plus 0.1 Å, and hollows of different stacking aren't told apart.", "search": "The learned potential PET-MAD began 18 scans and 40 guesses with the bonds half made, and refined the lowest, which it also tried at 24 other places. Another learned potential climbed from 32 copies of the lowest tops. DFT tried 4 of the lowest paths, and a lower one may exist. Moves between sites and conformers are taken to be faster than the step. One calculator jumped between all these structures, which is the likely cause of any warning on its trajectory's energy.", "known_errors": ["Against 15 barriers of small molecules on Ru, Rh, Ir and NiAl, derived from measurements (three are those of functionals that match molecular beams, one of them RPBE), the mean absolute error was 0.41 eV (46% of the mean size) in rev-vdW-DF2, 0.50 (55%) in r²SCAN+rVV10, 0.35 (39%) in optB88-vdW and 0.16 (18%) in RPBE. On average rev-vdW-DF2 put the 7 from the gas 0.56 eV (77%) too low, the 5 splittings on the surface 0.29 eV (31%) too low and the 3 recombinations 0.28 eV (22%) too high. In rev-vdW-DF2, 29 differences between them of over 0.2 eV (0.87 on average) were 58% off, and 86% had the right sign. So rev-vdW-DF2 missed our pass mark (0.2 eV and 25%, with differences under 50% off and 85% right in sign). RPBE met it. Trends between faces are barely tested. No measured case had a halogen, a precursor or a large ligand, or was on Mo or a silicide.", "In all 26 whole reactions that were checked against tabulated enthalpies (of metal halides, carbonyls and RuO₄), all four methods put the way from the gaseous precursor to the film too far uphill, by a mean 1.6 to 1.9 eV a molecule (47% to 57% of the mean size). Their spread doesn't show this error, and how it's shared among the steps is unknown.", "A random 162 steps were searched again on PET-MAD alone, about three times as hard and from another seed. In rev-vdW-DF2 its top was over 0.1 eV lower (about 14% of a typical barrier) in 24, and that much higher in 11. Only 10 of the lower ones were converged saddles that lead to the products, and those were at most 0.5 eV lower.", "As a test of the program alone, VASP made r²SCAN+rVV10 single points on the same structures for 1099 steps of smaller fragments without spin. Its barriers differed from our DFT code's by a mean 0.004 eV (0.6% of their mean size), and by at most 0.03."], "outcome": "The top is a saddle that was converged on DFT's forces, with a negative curvature along its mode. DFT relaxations from its two sides gave the structures before and after it. Those could stop at 0.05 eV/Å, so either may be a shelf and no true minimum.", "top_above_the_reactants_eV": {"rev-vdW-DF2": 0.36, "r²SCAN+rVV10": 0.4, "optB88-vdW": 0.36, "RPBE": 0.33, "range": "0.07 eV, 19% of their mean size (0.04 eV without RPBE)"}, "reaction_energy_eV": {"rev-vdW-DF2": -0.64, "r²SCAN+rVV10": -0.75, "optB88-vdW": -0.52, "RPBE": -0.45, "range": "0.30 eV, 51% of their mean size (0.23 eV without RPBE)", "signs": "agree"}, "rates": {"about": "By transition-state theory, at kT/h over the highest in free energy of the top and the two sides, with no tunnelling, diffusion or count of equivalent paths. Where two fragments meet, a constant is per site, and is to be multiplied by both coverages. The adsorbate's atoms vibrate harmonically on a rigid slab, with imaginary modes and those under 50 cm⁻¹ raised to that, which understates the entropy of what is loosely bound.", "°C": [200, 300, 400], "forward": {"rev-vdW-DF2_zero_point_change_to_the_top_eV": 0.0, "rev-vdW-DF2_prefactor_over_the_top_at_300_°C_per_s": "8.3e+12", "log10_rate_constant_per_s": {"rev-vdW-DF2": [9.1, 9.8, 10.3], "r²SCAN+rVV10": [8.7, 9.4, 10.0], "optB88-vdW": [9.1, 9.8, 10.2], "RPBE": [9.4, 10.1, 10.5], "range": [0.7, 0.7, 0.5], "range_without_RPBE": [0.4, 0.4, 0.3]}}, "backward": {"rev-vdW-DF2_zero_point_change_to_the_top_eV": 0.0, "rev-vdW-DF2_prefactor_over_the_top_at_300_°C_per_s": "3.3e+13", "log10_rate_constant_per_s": {"rev-vdW-DF2": [2.9, 4.8, 6.1], "r²SCAN+rVV10": [1.3, 3.4, 4.9], "optB88-vdW": [4.1, 5.8, 6.9], "RPBE": [5.2, 6.7, 7.7], "range": [3.9, 3.3, 2.8], "range_without_RPBE": [2.8, 2.4, 2.0]}}}, "in_rev-vdW-DF2": {"apart": {"Al(CH3)3Cl*": "Cl to 1 Al", "Al(CH3)2Cl*": "Al to 3 Al and 1 Ta; C to 1 Al; Cl to 1 Al", "CH3*": "C to 1 Al"}, "along_the_path": {"before": {"eV_against_the_top_on_the_structures_mesh": -0.1, "parting_Al1–C2_Å": 2.46, "bonded": "C to 1 Al; Cl to 1 Al"}, "top": {"eV_against_the_top_on_the_structures_mesh": 0.0, "parting_Al1–C2_Å": 3.38, "bonded": "C to 1 Al; Cl to 1 Al"}, "after": {"eV_against_the_top_on_the_structures_mesh": -0.84, "parting_Al1–C2_Å": 3.26, "bonded": "Al to 3 Al and 1 Ta; C to 1 Al (×2); Cl to 1 Al"}}, "at_the_top": {"bonds_to_the_slab_Å": {"C2–Al(s)": [2.02], "Cl14–Al(s)": [2.73]}, "own_bonds_Å": {"Al1–C6": 1.95, "Al1–C10": 1.95, "Al1–Cl14": 2.2}, "bader_charge_e": -0.83, "bader_charges_e": {"Al1": 2.24, "C2": -0.65, "C6": -0.75, "C10": -0.74, "Cl14": -0.87}, "work_function_eV": {"clean": 4.01, "with_it": 3.76}, "largest_move_of_a_slab_atom_Å": 0.29, "wavenumbers_cm-1": "48i 27 32 45 50 70 91 98 105 125 137 152 160 169 377 457 563 582 600 621 637 678 714 723 1114 1180 1188 1376 1385 1391 1394 1397 1403 2853 2915 2934 2955 2981 2990 3006 3016 3027", "structure_Å": "Al1 0.00 0.00 3.65; C2 -2.05 2.32 2.29; H3 -1.18 2.83 2.73; H4 -1.94 1.23 2.44; H5 -2.94 2.64 2.86; C6 1.50 1.21 3.39; H7 2.01 1.02 2.43; H8 2.24 1.03 4.19; H9 1.22 2.27 3.43; C10 -1.42 -0.05 4.97; H11 -1.11 -0.67 5.83; H12 -2.34 -0.50 4.56; H13 -1.67 0.95 5.34; Cl14 0.36 -1.98 2.76; Al(s) -2.14 2.57 0.29; Al(s) 0.59 -1.70 0.06"}}, "run_times": ["a search for a fragment's poses with the learned potential PET-MAD (98 atoms): 677 s on 16 vCPUs (AMD EPYC).", "a search for a step's saddles with the learned potential PET-MAD (98 atoms): 1,363 s on 16 vCPUs (AMD EPYC).", "rev-vdW-DF2 search for a saddle and its ends in our DFT code, with the learned potential PET-MAD choosing the steps, 2 runs (98 atoms): 750 to 1,005 s each on 16 vCPUs (AMD EPYC).", "rev-vdW-DF2 relaxation of a slab in our DFT code (84 atoms): 35 s on 16 vCPUs (AMD EPYC).", "rev-vdW-DF2 single point on a slab in our DFT code, with a search for lower electronic states, 3 runs (84 to 98 atoms): 17 to 297 s each on 16 vCPUs (AMD EPYC).", "r²SCAN+rVV10 single point on a slab in our DFT code, with a search for lower electronic states, 2 runs (84 to 98 atoms): 101 to 146 s each on 16 vCPUs (AMD EPYC).", "optB88-vdW single point on a slab in our DFT code, with a search for lower electronic states, 2 runs (84 to 98 atoms): 38 to 67 s each on 16 vCPUs (AMD EPYC).", "RPBE single point on a slab in our DFT code, with a search for lower electronic states, 2 runs (84 to 98 atoms): 43 s each on 16 vCPUs (AMD EPYC).", "searches for saddles and their ends with a learned potential, and not DFT (98 atoms): 33 s on one shared H100.", "rev-vdW-DF2 force constants of an adsorbate by finite differences in our DFT code, 3 runs (98 atoms): 477 to 750 s each on 16 vCPUs (AMD EPYC, Intel Xeon)."]}